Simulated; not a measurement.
{"material": "amorphous Al₇₉Sr₂₁ oxide", "family": "amorphous high-κ oxides", "design": {"base": "Al", "second": "Sr", "second_percent": 21, "third": null, "third_percent": 0, "fourth": null, "fourth_percent": 0, "nitrogen": 0}, "nominal_atomic_percent": {"Al": 32.99, "O": 58.25, "Sr": 8.77}, "method": "The learned potential PET-MAD-S 1.6 cooled 6 melts of about 102 atoms (starting temperature 3500 to 3700 K) at 77 to 82 K/ps, with its pressure corrected to DFT's, to 45% of their starting temperature, and then to 300 K in a few ps. r²SCAN+rVV10 then relaxed each glass's atoms and volume at 0 K. Springs kept the hot anions from pairing. So fast a quench leaves more disorder than a real glass has, and the composition may really crystallise or unmix. VASP then calculated the cells in r²SCAN+rVV10 at one k-point, without spin. A cell counts as relaxed if no force is over 0.15 eV/Å. A learned potential proposes how the ions follow a strain or a field, and directions in which it slides are pinned. That can leave one cell's modulus a fifth too high. The moduli are Voigt's averages, an upper bound. Neighbours are counted within 1.32 times the cation's usual distance to its three nearest anions, and their means are over the cations. The mean bond length averages each kind of bond's median. The formation energy is from the elements' crystals and molecules, whose runs had their own cutoff and k-meshes, with no correction. The electrons' responses are plain r²SCAN's. The spectrum is of independent electrons on a finer mesh, with the empty bands raised by HSE06's shift. Tauc's line is fitted where α is 30,000 to 200,000 per cm, and no gap is given where it ends well below the cells' lowest transitions. The index is at 633 nm, from ε∞ in a finite field, with that spectrum's dispersion.", "check_against_measurements": {"summary": "Against measurements on dense films and bulk glasses of oxides and oxynitrides, this method's mean error, and its root-mean-square error in a change, were: density 1% low and 5% (45 cases); Young's modulus 18% low and 21% (29 cases); index 1% high and 3% (34 cases); dielectric constant κ 3% low and 37% (76 cases); Tauc gap 13% low and 23% (31 cases, and 1 with no value). Over amorphous materials of all sorts, they were 1% high and 2% for 50 bond lengths, and 1% high and 13% for 53 coordination numbers. No formation energy or thermal conductivity was compared.", "properties": {"density": {"bar": "met", "least_change_taken_as_resolved": "12%"}, "Young's modulus": {"bar": "missed, with an error in a change of 21% (23% among films), against a bar of 11% and 64% for predicting no change", "least_change_taken_as_resolved": "26%"}, "refractive index": {"bar": "missed, with an error in a change of 4.1% among films, against a bar of 3.5% and 19% for predicting no change", "least_change_taken_as_resolved": "7%"}, "dielectric constant κ": {"bar": "missed, with an error in a change of 37% (45% among films), against a bar of 15% and 90% for predicting no change", "least_change_taken_as_resolved": "57%"}, "Tauc gap": {"bar": "missed, with an error in a change of 23%, against a bar of 9% and 39% for predicting no change", "least_change_taken_as_resolved": "26%"}, "mean bond length": {"bar": "missed, with an error in a change of 2.7% among films, against a bar of 2% and 22% for predicting no change", "least_change_taken_as_resolved": "4%"}, "mean coordination number": {"bar": "missed, with an error in a change of 13% (15% among films), against a bar of 10% and 69% for predicting no change", "least_change_taken_as_resolved": "17%"}}}, "density_g_per_cm3": {"mean": 3.374, "standard_error": 0.034, "cells": 6}, "youngs_modulus_gpa": {"mean": 107.794, "standard_error": 4.063, "cells": 6}, "refractive_index": {"mean": 1.666, "standard_error": 0.007, "cells": 4}, "static_dielectric_constant": {"mean": 8.913, "standard_error": 0.037, "cells": 4}, "tauc_gap_ev": {"mean": 5.25, "standard_error": 0.029, "cells": 4}, "mean_coordination": {"mean": 4.828, "standard_error": 0.034, "cells": 6}, "mean_bond_length_angstrom": {"mean": 2.035, "standard_error": 0.007, "cells": 6}, "formation_energy_ev_per_atom": {"mean": -3.247, "standard_error": 0.003, "cells": 6}, "reuss_lower_bound_on_youngs_modulus_gpa": 102.565, "neighbours": {"Al": {"O": {"number": 4.252, "median_distance_angstrom": 1.779}}, "O": {"Al": {"number": 2.406, "median_distance_angstrom": 1.779}, "Sr": {"number": 1.056, "median_distance_angstrom": 2.62}}, "Sr": {"O": {"number": 6.981, "median_distance_angstrom": 2.62}}}, "spectrum": {"note": "Near and below the gap it includes the defect states that so fast a quench leaves.", "photon_energy_ev": [4.2, 4.7, 5.2, 5.7, 6.2, 6.7, 7.2, 7.7, 8.2], "epsilon_2": [0.0, 0.003, 0.014, 0.061, 0.207, 0.364, 0.593, 0.829, 1.108]}, "notes_on_the_results": {"remarks": ["HSE06's highest filled and lowest empty levels at Γ, which may be a defect's, lie 5.13, 4.67, 4.98, 5.09 eV apart in the cells. It puts the six levels on each side of the gap 1.12 eV further apart, on average, than r²SCAN does.", "Tauc's line is fitted to the cells' mean r²SCAN spectrum of independent electrons, raised by that much, where α is 30,000 to 200,000 cm⁻¹. α first reaches 10,000 cm⁻¹ at 5.75 eV and 100,000 cm⁻¹ at 7.10 eV.", "The cells' own indices are 1.682, 1.656, 1.673, 1.652, and those cells' mean density is 3.349 g/cm³."]}, "run_times": ["melt and quench on the learned potential PET-MAD-S 1.6 (with VASP's single points, to correct its pressure), 6 runs (98 to 103 atoms): 5,822 to 6,178 s each on 4 vCPUs (AMD EPYC).", "r²SCAN+rVV10 relaxation in VASP, 6 runs (98 to 103 atoms): 201 to 1,181 s each on 16 vCPUs (AMD EPYC, Intel Xeon).", "r²SCAN response to a field in VASP, 4 runs (103 atoms): 605 to 1,224 s each on 16 vCPUs (AMD EPYC, Intel Xeon).", "r²SCAN+rVV10 force constants in VASP, 4 runs (103 atoms): 427 to 936 s each on 16 vCPUs (AMD EPYC, Intel Xeon).", "r²SCAN+rVV10 elastic constants in VASP, 6 runs (98 to 103 atoms): 649 to 1,147 s each on 16 vCPUs (AMD EPYC, Intel Xeon).", "HSE06 levels in VASP, 4 runs (103 atoms): 147 to 230 s each on 16 vCPUs (Intel Xeon).", "r²SCAN optical spectrum in VASP, 4 runs (103 atoms): 322 to 687 s each on 16 vCPUs (AMD EPYC, Intel Xeon)."]}